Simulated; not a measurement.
{"material": "PtCoO₂ on 3C-SiC(110)", "family": "contacts to silicon carbide", "design": {"semiconductor": "3C-SiC", "face": "(110)", "contact": "PtCoO2"}, "name": "PtCoO₂ on 3C-SiC(110)", "semiconductor": "3C-SiC", "semiconductor_face": "(110)", "contact": "PtCoO2", "contact_structure": "delafossite", "contact_space_group": "R-3m", "spin": "none, so any magnetic order is left out", "terminating_element": null, "segregated_element": null, "method": "Periodic cells of alternating semiconductor and contact, each with two interfaces and its own orientation of the contact, which takes the strain. The learned potential PET-MAD chose each cell's endings and arrangement. Our DFT code then relaxed all but the semiconductor's middle in r²SCAN (PAW, 480 eV). A barrier joins r²SCAN's Fermi level to the bulk's HSE06 band edges through the electrostatic potential in that middle, with spin–orbit coupling in the valence edge. It and the interface energy are means of the cell's two interfaces. The interface energy is against the bulk semiconductor and the strained contact, whose strain energy is the learned potential's, at the chemical potentials given, which are in the middle of any range that is left free, and against the pure element for any added atoms. That with no reservoir has each cell at the potentials that favour it least, of those that the two crystals allow. A relaxation has settled once its forces are under 0.12 eV/Å and the next step promises under 0.03 eV, or once they are under 0.35 eV/Å and two steps have gained under 0.03 eV.", "check_against_measurements": {"summary": "This method failed its comparison with measurements on such contacts. Against 8 published barriers of cleanly laid or reacted contacts on bare 6H-SiC, it was 0.39 eV off (root mean square), and 0.18 eV too high on average. Seven more, on oxygen-covered 3C-SiC, were 0.71 eV too low. Over all 15, the difference between two contacts was 0.51 eV off, which is worse than the 0.41 eV of predicting none, and had the right sign in only 12 of 23 pairs that differ by 0.2 eV or more. Most compounds, and interface energies, are unchecked. The calculated gaps are 0.11 to 0.14 eV under the measured ones in Hara's thesis (Kyoto University). So these values are this method's, and aren't known to be a real contact's.", "properties": {}}, "notes": ["every interface is clean and at 0 K; the search lets the outer 3 to 4 Å of each crystal mix, which for a reactive metal can take up most or all of the contact, as that may be only 11 Å thick", "the search is short and can miss the lowest arrangement, and the barriers have no image lowering or band bending", "the k-mesh is shifted to leave out the zone's centre, so states at a band's very edge aren't sampled; a negative barrier means that the Fermi level lies in the band, and its size is rough", "VASP supplied the band edges' small steps from the k-mesh to the true extrema, and the spin–orbit shift"], "caution": "Some of these results are doubtful; see the notes after them.", "electron_barrier_eV": 0.23, "hole_barrier_eV": 1.99, "hse06_band_gap_eV": 2.22, "interface_energy_J_per_m2": -0.39, "interface_energy_with_no_reservoir_J_per_m2": 1.65, "values_are": "means over the cells", "cells_without_a_result": 0, "barrier_standard_error_eV": 0.43, "barrier_standard_error_is": "from the difference between a cell's two interfaces", "chemical_potentials_against_the_elements_eV": {"Si": -0.36, "C": -0.36, "Pt": -1.44, "Co": -1.44, "O": -0.72}, "cells": [{"contact_face": "(0001)", "contact_strains_percent": [3.3, -5.9], "area_angstrom2": 67.0, "formula": "C75Co30O60Pt20Si79", "electron_barrier_eV": -0.03, "hole_barrier_eV": 2.25, "interface_energy_J_per_m2": -0.35, "rough_electron_barriers_at_the_semiconductors_upper_and_lower_faces_from_the_field_in_its_middle_eV": [-0.56, 0.5], "k_mesh": [6, 2, 1], "largest_force_eV_per_angstrom": 0.036, "relaxation_settled": true, "thickest_mixed_layer_angstrom": 0.5, "contact_atoms": 110, "contact_atoms_over_3.6_angstrom_from_the_semiconductors": 67, "structure_from_the_learned_potential": {"lattice_angstrom": [[3.079, 4.354, 0.0], [-9.236, 8.707, 0.0], [1.072, -4.143, 39.861]], "species": ["O", "O", "O", "O", "O", "O", "O", "O", "O", "O", "Co", "Co", "Co", "Co", "Co", "Co", "Co", "Co", "Co", "Co", "O", "O", "O", "O", "O", "O", "O", "O", "Si", "Si", "C", "Si", "O", "O", "Si", "C", "Si", "C", "Si", "C", "C", "Si", "C", "Si", "Si", "Si", "Si", "C", "C", "Si", "C", "Si", "C", "Si", "C", "C", "Si", "C", "Si", "C", "Si", "C", "C", "Si", "Si", "Si", "C", "Si", "C", "Si", "C", "Si", "C", "Si", "C", "Si", "C", "Si", "C", "Si", "C", "Si", "C", "Si", "C", "Si", "C", "Si", "C", "Si", "C", "Si", "C", "Si", "C", "Si", "C", "Si", "C", "Si", "C", "Si", "C", "Si", "C", "Si", "C", "Si", "C", "Si", "C", "Si", "C", "Si", "C", "Si", "C", "Si", "C", "Si", "C", "Si", "C", "Si", "C", "Si", "C", "Si", "C", "Si", "C", "Si", "C", "Si", "C", "Si", "C", "Si", "C", "Si", "C", "Si", "C", "Si", "C", "Si", "Si", "Si", "C", "Si", "C", "Si", "C", "C", "C", "Si", "C", "Si", "C", "Si", "Si", "Si", "C", "C", "C", "Si", "Si", "C", "C", "C", "Si", "Si", "C", "C", "Si", "Si", "Si", "Si", "C", "Si", "C", "C", "C", "Si", "O", "O", "O", "O", "O", "O", "O", "O", "O", "O", "Co", "Co", "Co", "Co", "Co", "Co", "Co", "Co", "Co", "Co", "O", "O", "O", "O", "O", "O", "O", "O", "O", "O", "Pt", "Pt", "Pt", "Pt", "Pt", "Pt", "Pt", "Pt", "Pt", "Pt", "O", "O", "O", "O", "O", "O", "O", "O", "O", "O", "Co", "Co", "Co", "Co", "Co", "Co", "Co", "Co", "Co", "Co", "O", "O", "O", "O", "O", "O", "O", "O", "O", "O", "Pt", "Pt", "Pt", "Pt", "Pt", "Pt", "Pt", "Pt", "Pt", "Pt"], "cartesian_positions_angstrom": [[-2.494, 8.658, -15.008], [-4.064, 6.508, -14.982], [-5.271, 9.129, -14.976], [-6.811, 6.968, -14.954], [-2.806, 3.889, -14.885], [-8.114, 9.502, -14.857], [-1.32, 6.014, -14.848], [-6.607, 11.696, -14.843], [1.43, 5.57, -14.81], [-0.13, 3.452, -14.735], [-5.305, 7.584, -14.091], [-3.755, 9.566, -14.04], [-4.13, 4.89, -14.017], [-8.043, 7.9, -13.979], [-2.652, 7.143, -14.012], [-6.601, 9.959, -13.956], [0.117, 6.662, -13.925], [-0.213, 1.782, -13.835], [1.385, 3.98, -13.814], [-1.416, 4.487, -13.766], [-1.179, 7.696, -13.011], [-4.963, 10.553, -12.946], [1.267, 2.283, -12.825], [-5.302, 5.992, -12.882], [-2.88, 5.612, -12.78], [-1.517, 2.797, -12.714], [2.98, 4.279, -12.708], [0.092, 5.233, -12.644], [-4.087, 6.176, -11.728], [0.54, 6.496, -11.415], [-6.235, 12.244, -11.414], [-4.749, 11.122, -11.412], [-3.551, 7.666, -11.342], [-6.496, 7.746, -11.272], [1.348, 2.649, -11.193], [-4.563, 5.273, -10.181], [-3.132, 8.674, -10.096], [-4.662, 9.837, -10.076], [-2.961, 4.169, -10.06], [1.468, 5.56, -9.999], [-1.46, 5.281, -10.011], [-6.232, 8.792, -9.998], [-7.701, 9.946, -9.967], [0.064, 4.265, -9.937], [-0.04, 0.25, -9.939], [-4.605, 6.473, -8.577], [-1.526, 6.443, -8.556], [-3.084, 7.582, -8.56], [-6.148, 7.622, -8.522], [-4.632, 10.921, -8.478], [-6.15, 12.06, -8.469], [-1.561, 2.203, -8.415], [-3.104, 3.23, -8.43], [1.562, 2.238, -8.372], [0.012, 3.245, -8.362], [-4.634, 5.433, -6.991], [-3.081, 8.679, -6.983], [-4.616, 9.796, -6.966], [-3.091, 4.343, -6.938], [-1.56, 5.439, -6.928], [-6.14, 8.693, -6.935], [-7.661, 9.797, -6.901], [1.54, 5.445, -6.898], [0.012, 0.033, -6.894], [-0.012, 4.371, -6.885], [-4.611, 10.877, -5.396], [-6.151, 7.612, -5.4], [-1.547, 6.529, -5.397], [-3.09, 3.269, -5.384], [-4.62, 6.518, -5.414], [-3.087, 7.621, -5.415], [-7.687, 10.893, -5.368], [-6.144, 11.973, -5.386], [-1.544, 2.187, -5.372], [0.002, 3.264, -5.366], [-6.157, 8.708, -3.848], [-4.618, 9.796, -3.848], [-3.079, 4.354, -3.848], [-1.539, 5.442, -3.848], [-3.079, 8.708, -3.848], [-4.618, 5.442, -3.848], [-9.236, 8.708, -3.848], [-7.696, 9.796, -3.848], [0.0, 4.354, -3.848], [1.539, 5.442, -3.848], [-4.618, 10.884, -2.309], [-6.157, 7.619, -2.309], [-1.539, 6.531, -2.309], [-3.079, 3.265, -2.309], [-4.618, 6.531, -2.309], [-3.079, 7.619, -2.309], [-7.696, 10.884, -2.309], [-6.157, 11.973, -2.309], [-1.539, 2.177, -2.309], [0.0, 3.265, -2.309], [-6.157, 8.708, -0.77], [-4.618, 9.796, -0.77], [-3.079, 4.354, -0.77], [-1.539, 5.442, -0.77], [-3.079, 8.708, -0.77], [-4.618, 5.442, -0.77], [-9.236, 8.708, -0.77], [-7.696, 9.796, -0.77], [0.0, 4.354, -0.77], [1.539, 5.442, -0.77], [-4.618, 10.884, 0.77], [-6.157, 7.619, 0.77], [-1.539, 6.531, 0.77], [-3.079, 3.265, 0.77], [-4.618, 6.531, 0.77], [-3.079, 7.619, 0.77], [-7.696, 10.884, 0.77], [-6.157, 11.973, 0.77], [-1.539, 2.177, 0.77], [0.0, 3.265, 0.77], [-6.157, 8.708, 2.309], [-4.618, 9.796, 2.309], [-3.079, 4.354, 2.309], [-1.539, 5.442, 2.309], [-3.079, 8.708, 2.309], [-4.618, 5.442, 2.309], [-9.236, 8.708, 2.309], [-7.696, 9.796, 2.309], [0.0, 4.354, 2.309], [1.539, 5.442, 2.309], [-4.618, 10.884, 3.848], [-6.157, 7.619, 3.848], [-1.539, 6.531, 3.848], [-3.079, 3.265, 3.848], [-4.618, 6.531, 3.848], [-3.079, 7.619, 3.848], [-7.696, 10.884, 3.848], [-6.157, 11.973, 3.848], [-1.539, 2.177, 3.848], [0.0, 3.265, 3.848], [-6.159, 8.71, 5.381], [-4.616, 9.795, 5.382], [-3.071, 4.356, 5.384], [-1.533, 5.443, 5.4], [-3.067, 8.72, 5.368], [-4.607, 5.452, 5.392], [-9.249, 8.692, 5.388], [-7.71, 9.782, 5.399], [-0.005, 4.343, 5.389], [1.532, 5.432, 5.405], [-4.598, 6.57, 6.902], [-4.618, 10.885, 6.905], [-1.524, 6.542, 6.922], [-3.047, 7.64, 6.912], [1.509, 2.138, 6.939], [-6.184, 11.929, 6.931], [-1.545, 2.151, 6.944], [-6.159, 7.628, 6.936], [-0.016, 3.243, 6.944], [-3.066, 3.271, 6.944], [-3.03, 8.768, 8.399], [-4.603, 9.784, 8.426], [-3.066, 4.399, 8.443], [-4.58, 5.522, 8.469], [-6.167, 8.72, 8.464], [-0.022, 4.324, 8.464], [-6.184, 12.95, 8.482], [-7.752, 9.717, 8.501], [-1.528, 5.469, 8.501], [1.526, 5.378, 8.519], [-4.546, 6.716, 9.945], [-1.537, 6.637, 9.993], [-3.019, 7.764, 9.992], [-0.041, 3.182, 10.007], [-3.069, 3.302, 10.003], [-4.497, 10.719, 10.023], [-1.588, 2.154, 10.019], [-6.186, 11.732, 10.035], [-6.143, 7.676, 10.047], [-7.777, 10.745, 10.052], [-3.111, 9.117, 11.297], [-3.1, 4.488, 11.392], [-0.115, 4.32, 11.416], [-4.523, 5.656, 11.429], [2.863, 4.131, 11.442], [-1.551, 5.49, 11.468], [1.425, 5.317, 11.496], [-7.944, 9.532, 11.55], [-6.501, 8.402, 11.703], [-4.409, 6.324, 12.792], [-7.04, 7.229, 12.8], [-5.528, 9.164, 12.828], [-1.543, 6.022, 12.87], [-6.621, 12.031, 12.904], [-2.949, 8.628, 12.916], [1.356, 5.754, 12.93], [-0.217, 3.618, 12.935], [-3.11, 3.889, 12.947], [-8.143, 9.838, 12.999], [-2.9, 7.013, 13.932], [-0.061, 6.657, 13.971], [-0.277, 2.015, 14.013], [-5.581, 7.551, 14.021], [-4.065, 9.745, 14.025], [-6.695, 10.334, 14.038], [-4.454, 4.854, 14.009], [-1.605, 4.494, 14.033], [1.266, 4.186, 14.056], [-8.255, 8.159, 14.066], [-1.421, 7.608, 14.933], [-2.953, 5.443, 14.933], [-4.118, 8.077, 14.964], [-5.679, 5.932, 14.963], [-5.239, 10.877, 14.985], [-1.662, 2.911, 14.963], [-0.116, 5.095, 14.965], [-6.787, 8.708, 15.002], [1.204, 2.602, 14.996], [-0.343, 0.426, 15.004], [-2.922, 5.499, 16.959], [-1.379, 7.668, 16.954], [-4.121, 8.127, 16.986], [-5.673, 5.962, 16.992], [-5.296, 10.835, 17.021], [1.172, 2.553, 17.017], [-6.838, 8.661, 17.028], [2.707, 4.735, 17.024], [-0.108, 5.105, 16.983], [-1.649, 2.925, 16.978], [-2.896, 5.555, 18.949], [-1.355, 7.732, 18.947], [-4.13, 8.176, 18.987], [-5.671, 6.0, 18.99], [-5.337, 10.79, 19.026], [1.147, 2.505, 19.016], [-6.88, 8.613, 19.031], [2.684, 4.686, 19.021], [-0.097, 5.113, 18.97], [-1.637, 2.936, 18.968], [-2.942, 3.947, 19.921], [-1.404, 6.126, 19.924], [-4.177, 6.567, 19.953], [-2.638, 8.74, 19.95], [-5.398, 9.179, 20.004], [-8.162, 9.613, 20.017], [-6.938, 7.004, 20.009], [-6.62, 11.79, 20.013], [-0.16, 3.512, 19.962], [1.378, 5.691, 19.967], [0.076, 6.702, 20.9], [-1.46, 4.524, 20.892], [-4.223, 4.956, 20.905], [-2.684, 7.131, 20.912], [-5.448, 7.568, 20.985], [-8.223, 8.008, 21.021], [-3.907, 9.743, 20.975], [-6.679, 10.186, 21.005], [-0.227, 1.919, 20.97], [1.311, 4.09, 20.962], [-2.682, 7.159, 22.904], [-4.221, 4.984, 22.885], [-3.937, 9.733, 22.976], [-5.497, 7.567, 22.996], [-8.259, 8.002, 23.045], [1.325, 4.08, 22.959], [-6.694, 10.155, 23.015], [-0.228, 1.896, 22.976], [0.078, 6.714, 22.885], [-1.442, 4.521, 22.868]]}, "structure_relaxed_in_r2scan": {"lattice_angstrom": [[3.079, 4.354, 0.0], [-9.236, 8.707, 0.0], [1.042, -4.143, 39.902]], "species": ["O", "O", "O", "O", "O", "O", "O", "O", "O", "O", "Co", "Co", "Co", "Co", "Co", "Co", "Co", "Co", "Co", "Co", "O", "O", "O", "O", "O", "O", "O", "O", "Si", "Si", "C", "Si", "O", "O", "Si", "C", "Si", "C", "Si", "C", "C", "Si", "C", "Si", "Si", "Si", "Si", "C", "C", "Si", "C", "Si", "C", "Si", "C", "C", "Si", "C", "Si", "C", "Si", "C", "C", "Si", "Si", "Si", "C", "Si", "C", "Si", "C", "Si", "C", "Si", "C", "Si", "C", "Si", "C", "Si", "C", "Si", "C", "Si", "C", "Si", "C", "Si", "C", "Si", "C", "Si", "C", "Si", "C", "Si", "C", "Si", "C", "Si", "C", "Si", "C", "Si", "C", "Si", "C", "Si", "C", "Si", "C", "Si", "C", "Si", "C", "Si", "C", "Si", "C", "Si", "C", "Si", "C", "Si", "C", "Si", "C", "Si", "C", "Si", "C", "Si", "C", "Si", "C", "Si", "C", "Si", "C", "Si", "C", "Si", "C", "Si", "C", "Si", "Si", "Si", "C", "Si", "C", "Si", "C", "C", "C", "Si", "C", "Si", "C", "Si", "Si", "Si", "C", "C", "C", "Si", "Si", "C", "C", "C", "Si", "Si", "C", "C", "Si", "Si", "Si", "Si", "C", "Si", "C", "C", "C", "Si", "O", "O", "O", "O", "O", "O", "O", "O", "O", "O", "Co", "Co", "Co", "Co", "Co", "Co", "Co", "Co", "Co", "Co", "O", "O", "O", "O", "O", "O", "O", "O", "O", "O", "Pt", "Pt", "Pt", "Pt", "Pt", "Pt", "Pt", "Pt", "Pt", "Pt", "O", "O", "O", "O", "O", "O", "O", "O", "O", "O", "Co", "Co", "Co", "Co", "Co", "Co", "Co", "Co", "Co", "Co", "O", "O", "O", "O", "O", "O", "O", "O", "O", "O", "Pt", "Pt", "Pt", "Pt", "Pt", "Pt", "Pt", "Pt", "Pt", "Pt"], "cartesian_positions_angstrom": [[-2.508, 8.665, -15.018], [-4.079, 6.53, -14.991], [-5.277, 9.126, -14.981], [-6.812, 6.956, -14.973], [-2.815, 3.916, -14.9], [-8.093, 9.496, -14.865], [-1.324, 6.035, -14.872], [-6.585, 11.69, -14.859], [1.44, 5.577, -14.819], [-0.126, 3.459, -14.761], [-5.332, 7.604, -14.08], [-3.766, 9.569, -14.048], [-4.149, 4.91, -14.024], [-8.041, 7.896, -13.98], [-2.668, 7.163, -14.012], [-6.588, 9.965, -13.951], [0.108, 6.686, -13.935], [-0.204, 1.787, -13.844], [1.396, 3.977, -13.827], [-1.426, 4.516, -13.787], [-1.187, 7.713, -13.021], [-4.96, 10.551, -12.947], [1.276, 2.278, -12.832], [-5.318, 6.009, -12.888], [-2.911, 5.638, -12.783], [-1.526, 2.809, -12.719], [2.995, 4.285, -12.702], [0.082, 5.261, -12.643], [-4.112, 6.188, -11.716], [0.545, 6.501, -11.418], [-6.228, 12.227, -11.415], [-4.748, 11.104, -11.404], [-3.569, 7.668, -11.326], [-6.497, 7.728, -11.254], [1.358, 2.635, -11.196], [-4.573, 5.271, -10.174], [-3.136, 8.669, -10.089], [-4.662, 9.829, -10.059], [-2.96, 4.179, -10.061], [1.467, 5.56, -9.996], [-1.459, 5.294, -10.022], [-6.229, 8.781, -9.996], [-7.699, 9.941, -9.964], [0.063, 4.273, -9.929], [-0.038, 0.24, -9.938], [-4.606, 6.476, -8.577], [-1.523, 6.447, -8.554], [-3.081, 7.583, -8.549], [-6.149, 7.622, -8.51], [-4.632, 10.92, -8.479], [-6.152, 12.056, -8.462], [-1.562, 2.205, -8.416], [-3.101, 3.237, -8.431], [1.556, 2.236, -8.378], [0.01, 3.246, -8.358], [-4.631, 5.435, -6.983], [-3.078, 8.679, -6.982], [-4.614, 9.796, -6.958], [-3.09, 4.345, -6.938], [-1.557, 5.44, -6.925], [-6.139, 8.693, -6.935], [-7.663, 9.796, -6.899], [1.539, 5.445, -6.896], [0.01, 0.032, -6.9], [-0.013, 4.368, -6.887], [-4.611, 10.878, -5.399], [-6.152, 7.613, -5.392], [-1.547, 6.529, -5.401], [-3.089, 3.269, -5.38], [-4.619, 6.52, -5.418], [-3.086, 7.622, -5.406], [-7.687, 10.892, -5.373], [-6.146, 11.974, -5.381], [-1.544, 2.188, -5.376], [0.003, 3.264, -5.361], [-6.157, 8.708, -3.848], [-4.618, 9.796, -3.848], [-3.079, 4.354, -3.848], [-1.539, 5.442, -3.848], [-3.079, 8.708, -3.848], [-4.618, 5.442, -3.848], [-9.236, 8.708, -3.848], [-7.696, 9.796, -3.848], [0.0, 4.354, -3.848], [1.539, 5.442, -3.848], [-4.618, 10.884, -2.309], [-6.157, 7.619, -2.309], [-1.539, 6.531, -2.309], [-3.079, 3.265, -2.309], [-4.618, 6.531, -2.309], [-3.079, 7.619, -2.309], [-7.696, 10.884, -2.309], [-6.157, 11.973, -2.309], [-1.539, 2.177, -2.309], [0.0, 3.265, -2.309], [-6.157, 8.708, -0.77], [-4.618, 9.796, -0.77], [-3.079, 4.354, -0.77], [-1.539, 5.442, -0.77], [-3.079, 8.708, -0.77], [-4.618, 5.442, -0.77], [-9.236, 8.708, -0.77], [-7.696, 9.796, -0.77], [0.0, 4.354, -0.77], [1.539, 5.442, -0.77], [-4.618, 10.884, 0.77], [-6.157, 7.619, 0.77], [-1.539, 6.531, 0.77], [-3.079, 3.265, 0.77], [-4.618, 6.531, 0.77], [-3.079, 7.619, 0.77], [-7.696, 10.884, 0.77], [-6.157, 11.973, 0.77], [-1.539, 2.177, 0.77], [0.0, 3.265, 0.77], [-6.157, 8.708, 2.309], [-4.618, 9.796, 2.309], [-3.079, 4.354, 2.309], [-1.539, 5.442, 2.309], [-3.079, 8.708, 2.309], [-4.618, 5.442, 2.309], [-9.236, 8.708, 2.309], [-7.696, 9.796, 2.309], [0.0, 4.354, 2.309], [1.539, 5.442, 2.309], [-4.618, 10.884, 3.848], [-6.157, 7.619, 3.848], [-1.539, 6.531, 3.848], [-3.079, 3.265, 3.848], [-4.618, 6.531, 3.848], [-3.079, 7.619, 3.848], [-7.696, 10.884, 3.848], [-6.157, 11.973, 3.848], [-1.539, 2.177, 3.848], [0.0, 3.265, 3.848], [-6.156, 8.71, 5.382], [-4.613, 9.796, 5.379], [-3.07, 4.354, 5.382], [-1.532, 5.441, 5.396], [-3.067, 8.719, 5.368], [-4.606, 5.45, 5.388], [-9.245, 8.692, 5.388], [-7.707, 9.782, 5.396], [-0.002, 4.343, 5.386], [1.535, 5.432, 5.4], [-4.598, 6.564, 6.901], [-4.613, 10.886, 6.904], [-1.524, 6.54, 6.92], [-3.049, 7.638, 6.908], [1.517, 2.14, 6.939], [-6.177, 11.934, 6.927], [-1.539, 2.151, 6.941], [-6.152, 7.628, 6.934], [-0.01, 3.246, 6.937], [-3.064, 3.269, 6.938], [-3.038, 8.765, 8.403], [-4.598, 9.793, 8.415], [-3.065, 4.395, 8.443], [-4.583, 5.511, 8.454], [-6.156, 8.724, 8.471], [-0.014, 4.33, 8.462], [-6.169, 12.959, 8.482], [-7.74, 9.726, 8.491], [-1.526, 5.466, 8.486], [1.535, 5.384, 8.504], [-4.546, 6.695, 9.939], [-1.536, 6.628, 9.988], [-3.024, 7.757, 9.983], [-0.025, 3.195, 9.991], [-3.062, 3.298, 9.987], [-4.491, 10.74, 10.022], [-1.571, 2.156, 10.012], [-6.168, 11.751, 10.017], [-6.13, 7.68, 10.037], [-7.757, 10.757, 10.05], [-3.104, 9.092, 11.309], [-3.094, 4.469, 11.4], [-0.096, 4.324, 11.42], [-4.522, 5.631, 11.425], [2.89, 4.137, 11.453], [-1.545, 5.49, 11.473], [1.448, 5.333, 11.497], [-7.916, 9.554, 11.545], [-6.485, 8.401, 11.715], [-4.41, 6.316, 12.744], [-7.038, 7.214, 12.762], [-5.518, 9.162, 12.815], [-1.537, 6.057, 12.847], [-6.608, 12.049, 12.89], [-2.976, 8.619, 12.908], [1.379, 5.795, 12.91], [-0.199, 3.642, 12.921], [-3.103, 3.898, 12.949], [-8.131, 9.867, 12.986], [-2.914, 7.015, 13.962], [-0.046, 6.679, 14.001], [-0.256, 2.048, 14.033], [-5.587, 7.537, 14.06], [-4.081, 9.741, 14.048], [-6.686, 10.353, 14.064], [-4.46, 4.862, 14.023], [-1.586, 4.521, 14.049], [1.285, 4.212, 14.07], [-8.236, 8.157, 14.086], [-1.425, 7.62, 14.968], [-2.95, 5.459, 14.965], [-4.13, 8.065, 15.006], [-5.692, 5.924, 14.99], [-5.232, 10.869, 15.024], [-1.644, 2.936, 14.996], [-0.096, 5.123, 14.996], [-6.784, 8.712, 15.038], [1.215, 2.625, 15.029], [-0.324, 0.45, 15.028], [-2.921, 5.515, 16.977], [-1.382, 7.688, 16.975], [-4.143, 8.111, 17.007], [-5.687, 5.947, 17.008], [-5.306, 10.827, 17.04], [1.169, 2.58, 17.035], [-6.86, 8.661, 17.041], [2.709, 4.757, 17.035], [-0.1, 5.136, 17.001], [-1.64, 2.956, 16.999], [-2.904, 5.562, 18.976], [-1.364, 7.74, 18.978], [-4.145, 8.177, 19.017], [-5.684, 5.997, 19.011], [-5.354, 10.792, 19.048], [1.134, 2.518, 19.038], [-6.894, 8.616, 19.055], [2.674, 4.696, 19.041], [-0.104, 5.128, 18.995], [-1.644, 2.95, 18.996], [-2.953, 3.956, 19.958], [-1.414, 6.135, 19.958], [-4.193, 6.568, 19.984], [-2.653, 8.743, 19.984], [-5.415, 9.18, 20.036], [-8.173, 9.62, 20.046], [-6.955, 7.005, 20.035], [-6.632, 11.797, 20.042], [-0.168, 3.524, 19.994], [1.37, 5.703, 19.999], [0.064, 6.708, 20.94], [-1.473, 4.531, 20.931], [-4.24, 4.958, 20.945], [-2.705, 7.133, 20.948], [-5.47, 7.568, 21.015], [-8.236, 8.012, 21.052], [-3.927, 9.744, 21.013], [-6.696, 10.192, 21.046], [-0.237, 1.928, 21.007], [1.302, 4.1, 21.001], [-2.704, 7.156, 22.942], [-4.246, 4.985, 22.931], [-3.95, 9.728, 23.022], [-5.511, 7.564, 23.034], [-8.271, 8.012, 23.089], [1.3, 4.105, 22.998], [-6.711, 10.167, 23.06], [-0.248, 1.914, 23.013], [0.053, 6.725, 22.927], [-1.47, 4.531, 22.91]]}}, {"contact_face": "(0001)", "contact_strains_percent": [3.3, -5.9], "area_angstrom2": 67.0, "formula": "C67Co29O60Pt20Si74", "electron_barrier_eV": 0.49, "hole_barrier_eV": 1.73, "interface_energy_J_per_m2": -0.44, "rough_electron_barriers_at_the_semiconductors_upper_and_lower_faces_from_the_field_in_its_middle_eV": [1.16, -0.19], "k_mesh": [4, 4, 1], "largest_force_eV_per_angstrom": 0.113, "relaxation_settled": true, "thickest_mixed_layer_angstrom": 0.6, "contact_atoms": 109, "contact_atoms_over_3.6_angstrom_from_the_semiconductors": 67, "structure_from_the_learned_potential": {"lattice_angstrom": [[-6.157, 4.354, 0.0], [-3.079, -8.707, 0.0], [-1.832, -2.606, 38.267]], "species": ["O", "O", "O", "O", "O", "O", "O", "O", "O", "O", "Co", "Co", "Co", "Co", "Co", "Co", "Co", "Co", "Co", "Co", "O", "O", "O", "O", "O", "O", "O", "O", "O", "Si", "Si", "C", "Si", "Si", "Si", "O", "C", "Si", "C", "C", "Si", "Si", "C", "Si", "C", "Si", "C", "Si", "Si", "Si", "C", "C", "Si", "C", "Si", "C", "C", "C", "Si", "C", "C", "C", "Si", "Si", "Si", "Si", "Si", "C", "Si", "C", "Si", "C", "Si", "C", "Si", "C", "Si", "C", "Si", "C", "Si", "C", "Si", "C", "Si", "C", "Si", "C", "Si", "C", "Si", "C", "Si", "C", "Si", "C", "Si", "C", "Si", "C", "Si", "C", "Si", "C", "Si", "C", "Si", "C", "Si", "C", "Si", "C", "Si", "C", "Si", "C", "Si", "C", "Si", "C", "Si", "C", "Si", "C", "Si", "C", "Si", "C", "Si", "C", "Si", "C", "Si", "C", "Si", "C", "Si", "C", "Si", "C", "Si", "C", "Si", "C", "Si", "C", "Si", "C", "C", "Si", "Si", "C", "Si", "C", "C", "Si", "C", "C", "Si", "Si", "C", "Si", "Si", "C", "Si", "C", "Si", "O", "Si", "Si", "C", "Si", "O", "O", "O", "O", "O", "O", "O", "O", "O", "Co", "Co", "Co", "Co", "Co", "Co", "Co", "Co", "Co", "O", "O", "O", "O", "O", "O", "O", "O", "O", "O", "Pt", "Pt", "Pt", "Pt", "Pt", "Pt", "Pt", "Pt", "Pt", "Pt", "O", "O", "O", "O", "O", "O", "O", "O", "O", "O", "Co", "Co", "Co", "Co", "Co", "Co", "Co", "Co", "Co", "Co", "O", "O", "O", "O", "O", "O", "O", "O", "O", "O", "Pt", "Pt", "Pt", "Pt", "Pt", "Pt", "Pt", "Pt", "Pt", "Pt"], "cartesian_positions_angstrom": [[-2.162, -6.113, -14.943], [-6.217, 0.0, -14.947], [-7.686, -4.38, -14.939], [-0.652, -1.745, -14.937], [-4.882, -5.21, -14.929], [-2.829, -3.461, -14.922], [-3.962, 1.728, -14.92], [-5.558, -2.581, -14.903], [-3.418, -0.841, -14.868], [-1.232, 0.81, -14.868], [-5.648, 1.485, -14.046], [-5.127, -1.087, -13.996], [-3.754, -6.377, -13.999], [-7.768, -0.316, -13.978], [-6.482, -5.454, -13.968], [-2.273, -2.005, -13.963], [-6.207, 4.031, -13.927], [-4.438, -3.713, -13.919], [-7.128, -2.796, -13.889], [-2.848, 0.589, -13.888], [-6.005, -3.975, -12.937], [-1.154, -3.11, -12.938], [-3.228, -4.889, -12.921], [-8.792, -3.176, -12.912], [-4.881, 2.951, -12.912], [-5.314, -6.586, -12.859], [-3.99, -2.192, -12.803], [-4.522, 0.518, -12.785], [-1.559, -0.755, -12.719], [-7.909, -2.322, -11.718], [-4.971, 1.765, -11.687], [-3.146, -5.387, -11.53], [-0.991, -1.972, -11.511], [-4.883, -6.212, -11.267], [-4.399, -1.788, -11.239], [-5.974, -1.082, -11.172], [-7.694, -3.392, -10.188], [-6.047, -4.418, -10.095], [-1.631, 1.06, -10.068], [-1.503, -3.2, -10.051], [-3.04, -4.245, -10.054], [-0.11, -0.088, -10.058], [-4.577, -3.194, -10.025], [-3.16, -0.102, -10.003], [-4.596, 1.099, -9.981], [-6.158, 0.031, -9.908], [-3.07, -5.453, -8.563], [-7.7, -2.225, -8.546], [-4.633, -6.546, -8.474], [-4.605, 2.217, -8.463], [-6.145, -5.416, -8.472], [-6.164, 3.278, -8.461], [-1.535, -2.166, -8.445], [-6.171, -1.103, -8.442], [-4.618, -2.183, -8.418], [-3.078, -1.098, -8.417], [-7.698, -3.265, -6.966], [-4.622, 1.096, -6.94], [-3.072, -4.375, -6.952], [-1.542, -3.276, -6.932], [-4.615, -7.612, -6.931], [-4.613, -3.284, -6.92], [-6.158, -4.352, -6.926], [-3.08, -8.7, -6.925], [-3.078, 0.011, -6.908], [-6.163, -0.004, -6.905], [-4.612, -2.182, -5.378], [-6.161, -5.441, -5.392], [-4.621, 2.179, -5.384], [-6.154, -1.095, -5.385], [-1.542, -2.178, -5.383], [-3.076, -5.446, -5.405], [-4.619, -6.526, -5.384], [-3.079, -1.088, -5.385], [-7.696, -2.18, -5.398], [-6.16, 3.267, -5.393], [-3.079, 0.0, -3.848], [-4.618, -3.265, -3.848], [-6.157, -4.354, -3.848], [-4.618, 1.088, -3.848], [0.0, 0.0, -3.848], [-1.539, -3.265, -3.848], [-3.079, -4.354, -3.848], [-1.539, 1.088, -3.848], [-6.157, 0.0, -3.848], [-7.696, -3.265, -3.848], [-4.618, -6.531, -2.309], [-3.079, -1.088, -2.309], [-4.618, -2.177, -2.309], [-6.157, -5.442, -2.309], [-7.696, -2.177, -2.309], [-6.157, 3.265, -2.309], [-1.539, -2.177, -2.309], [-3.079, -5.442, -2.309], [-4.618, 2.177, -2.309], [-6.157, -1.088, -2.309], [-3.079, -4.354, -0.77], [-1.539, 1.088, -0.77], [-3.079, 0.0, -0.77], [-4.618, -3.265, -0.77], [-6.157, 0.0, -0.77], [-7.696, -3.265, -0.77], [0.0, 0.0, -0.77], [-1.539, -3.265, -0.77], [-6.157, -4.354, -0.77], [-4.618, 1.088, -0.77], [-1.539, -2.177, 0.77], [-3.079, -5.442, 0.77], [-4.618, -6.531, 0.77], [-3.079, -1.088, 0.77], [-4.618, 2.177, 0.77], [-6.157, -1.088, 0.77], [-7.696, -2.177, 0.77], [-6.157, 3.265, 0.77], [-4.618, -2.177, 0.77], [-6.157, -5.442, 0.77], [0.0, 0.0, 2.309], [-1.539, -3.265, 2.309], [-3.079, -4.354, 2.309], [-1.539, 1.088, 2.309], [-6.157, -4.354, 2.309], [-4.618, 1.088, 2.309], [-6.157, 0.0, 2.309], [-7.696, -3.265, 2.309], [-3.079, 0.0, 2.309], [-4.618, -3.265, 2.309], [-7.696, -2.177, 3.848], [-6.157, 3.265, 3.848], [-1.539, -2.177, 3.848], [-3.079, -5.442, 3.848], [-4.618, -2.177, 3.848], [-6.157, -5.442, 3.848], [-4.618, 2.177, 3.848], [-6.157, -1.088, 3.848], [-4.618, -6.531, 3.848], [-3.079, -1.088, 3.848], [-6.156, -0.012, 5.393], [-7.71, -3.245, 5.39], [0.012, -0.005, 5.387], [-1.54, -3.287, 5.372], [-3.063, -0.005, 5.383], [-4.628, -3.255, 5.41], [-6.173, -4.344, 5.414], [-4.604, 1.072, 5.387], [-3.09, -4.348, 5.399], [-1.527, 1.09, 5.373], [-4.592, -6.499, 6.891], [-6.153, 3.196, 6.891], [-3.064, -1.122, 6.9], [-1.533, -2.233, 6.908], [-4.587, 2.148, 6.929], [-6.178, -1.071, 6.934], [-4.641, -2.154, 6.961], [-6.138, -5.441, 6.969], [-3.093, -5.361, 6.974], [-7.73, -2.169, 6.997], [-4.556, -7.64, 8.352], [-7.711, -3.331, 8.392], [-9.165, -4.399, 8.421], [-2.933, -0.084, 8.456], [-4.578, 1.01, 8.508], [-6.19, -4.249, 8.519], [-6.143, -0.092, 8.554], [-1.54, -3.28, 8.593], [-3.163, -4.285, 8.591], [-4.676, -3.116, 8.61], [-1.516, -1.685, 9.639], [-3.363, -5.469, 9.746], [-4.589, -6.577, 9.809], [-4.679, 2.287, 9.837], [-6.12, -5.489, 9.956], [-5.327, -1.817, 9.998], [-4.391, -0.943, 11.094], [-4.766, -7.488, 11.154], [-6.317, -2.46, 11.238], [-1.538, -1.603, 11.304], [-5.028, 1.916, 11.364], [-5.918, -5.097, 11.377], [-3.658, -3.371, 11.441], [-8.539, -4.177, 11.435], [-7.11, 0.121, 11.456], [-3.17, -1.812, 12.342], [-0.907, -0.069, 12.349], [-5.251, -3.575, 12.382], [-8.053, -2.672, 12.395], [-5.911, -0.936, 12.408], [-6.57, 1.598, 12.414], [-2.543, -4.514, 12.45], [-7.47, -5.356, 12.444], [-4.657, -6.177, 12.486], [-3.472, -7.289, 13.341], [-4.73, -2.078, 13.344], [-6.884, -3.846, 13.352], [-2.02, -2.935, 13.362], [-2.514, -0.348, 13.307], [-7.491, -1.231, 13.396], [-6.011, 3.124, 13.371], [-4.178, -4.708, 13.421], [-5.472, 0.522, 13.391], [-6.295, -6.454, 13.394], [-2.572, -0.345, 15.284], [-5.997, 3.132, 15.369], [-6.312, -6.461, 15.337], [-2.013, -2.96, 15.368], [-5.424, 0.515, 15.346], [-4.168, -4.706, 15.405], [-7.518, -1.229, 15.388], [-4.729, -2.083, 15.36], [-3.501, -7.312, 15.365], [-6.899, -3.841, 15.365], [-2.611, -0.349, 17.341], [-5.994, 3.125, 17.368], [-3.231, 2.253, 17.366], [-1.998, -2.97, 17.371], [-5.373, 0.516, 17.369], [-4.151, -4.709, 17.393], [-7.532, -1.227, 17.381], [-4.756, -2.094, 17.369], [-3.53, -7.321, 17.362], [-6.912, -3.842, 17.371], [-2.07, 1.132, 18.338], [-8.529, -4.094, 18.345], [-5.763, -4.968, 18.36], [-1.454, -1.475, 18.341], [-4.837, 2.002, 18.35], [-3.605, -3.218, 18.361], [-6.986, 0.264, 18.353], [-4.215, -0.605, 18.343], [-2.99, -5.836, 18.354], [-6.368, -2.351, 18.352], [-4.603, -6.091, 19.334], [-7.982, -2.604, 19.323], [-5.216, -3.475, 19.347], [-0.906, 0.011, 19.32], [-7.377, -5.216, 19.336], [-3.057, -1.725, 19.338], [-6.452, 1.755, 19.33], [-3.674, 0.882, 19.326], [-2.444, -4.346, 19.332], [-5.825, -0.859, 19.333], [-3.064, -1.752, 21.347], [-6.453, 1.729, 21.328], [-3.661, 0.881, 21.32], [-2.465, -4.352, 21.318], [-5.806, -0.872, 21.331], [-4.628, -6.082, 21.331], [-8.006, -2.605, 21.307], [-5.23, -3.469, 21.354], [-0.912, -0.003, 21.313], [-7.386, -5.215, 21.333]]}, "structure_relaxed_in_r2scan": {"lattice_angstrom": [[-6.157, 4.354, 0.0], [-3.079, -8.707, 0.0], [-1.821, -2.623, 38.3]], "species": ["O", "O", "O", "O", "O", "O", "O", "O", "O", "O", "Co", "Co", "Co", "Co", "Co", "Co", "Co", "Co", "Co", "Co", "O", "O", "O", "O", "O", "O", "O", "O", "O", "Si", "Si", "C", "Si", "Si", "Si", "O", "C", "Si", "C", "C", "Si", "Si", "C", "Si", "C", "Si", "C", "Si", "Si", "Si", "C", "C", "Si", "C", "Si", "C", "C", "C", "Si", "C", "C", "C", "Si", "Si", "Si", "Si", "Si", "C", "Si", "C", "Si", "C", "Si", "C", "Si", "C", "Si", "C", "Si", "C", "Si", "C", "Si", "C", "Si", "C", "Si", "C", "Si", "C", "Si", "C", "Si", "C", "Si", "C", "Si", "C", "Si", "C", "Si", "C", "Si", "C", "Si", "C", "Si", "C", "Si", "C", "Si", "C", "Si", "C", "Si", "C", "Si", "C", "Si", "C", "Si", "C", "Si", "C", "Si", "C", "Si", "C", "Si", "C", "Si", "C", "Si", "C", "Si", "C", "Si", "C", "Si", "C", "Si", "C", "Si", "C", "Si", "C", "Si", "C", "C", "Si", "Si", "C", "Si", "C", "C", "Si", "C", "C", "Si", "Si", "C", "Si", "Si", "C", "Si", "C", "Si", "O", "Si", "Si", "C", "Si", "O", "O", "O", "O", "O", "O", "O", "O", "O", "Co", "Co", "Co", "Co", "Co", "Co", "Co", "Co", "Co", "O", "O", "O", "O", "O", "O", "O", "O", "O", "O", "Pt", "Pt", "Pt", "Pt", "Pt", "Pt", "Pt", "Pt", "Pt", "Pt", "O", "O", "O", "O", "O", "O", "O", "O", "O", "O", "Co", "Co", "Co", "Co", "Co", "Co", "Co", "Co", "Co", "Co", "O", "O", "O", "O", "O", "O", "O", "O", "O", "O", "Pt", "Pt", "Pt", "Pt", "Pt", "Pt", "Pt", "Pt", "Pt", "Pt"], "cartesian_positions_angstrom": [[-2.163, -6.118, -14.961], [-6.232, -0.002, -14.975], [-7.69, -4.399, -14.963], [-0.664, -1.756, -14.968], [-4.899, -5.209, -14.952], [-2.849, -3.479, -14.938], [-3.985, 1.719, -14.95], [-5.582, -2.574, -14.924], [-3.418, -0.85, -14.906], [-1.244, 0.803, -14.904], [-5.666, 1.479, -14.066], [-5.152, -1.083, -13.999], [-3.765, -6.382, -14.017], [-7.778, -0.321, -13.995], [-6.496, -5.47, -13.982], [-2.284, -2.017, -13.979], [-6.214, 4.009, -13.959], [-4.463, -3.714, -13.938], [-7.158, -2.819, -13.912], [-2.851, 0.575, -13.923], [-6.033, -3.984, -12.96], [-1.174, -3.125, -12.955], [-3.24, -4.893, -12.915], [-8.77, -3.198, -12.937], [-4.862, 2.916, -12.876], [-5.333, -6.612, -12.84], [-4.014, -2.199, -12.798], [-4.511, 0.473, -12.813], [-1.56, -0.784, -12.694], [-7.922, -2.348, -11.732], [-4.976, 1.684, -11.702], [-3.151, -5.412, -11.534], [-0.955, -1.989, -11.518], [-4.883, -6.23, -11.268], [-4.402, -1.788, -11.241], [-5.954, -1.075, -11.169], [-7.697, -3.394, -10.189], [-6.05, -4.416, -10.096], [-1.63, 1.07, -10.051], [-1.5, -3.2, -10.046], [-3.035, -4.249, -10.055], [-0.129, -0.107, -10.074], [-4.576, -3.193, -10.023], [-3.148, -0.086, -9.984], [-4.591, 1.102, -9.979], [-6.16, 0.039, -9.914], [-3.073, -5.45, -8.558], [-7.705, -2.226, -8.55], [-4.638, -6.542, -8.472], [-4.608, 2.222, -8.462], [-6.146, -5.411, -8.464], [-6.164, 3.28, -8.446], [-1.529, -2.171, -8.446], [-6.172, -1.105, -8.448], [-4.614, -2.182, -8.422], [-3.073, -1.102, -8.414], [-7.698, -3.262, -6.964], [-4.621, 1.094, -6.94], [-3.072, -4.376, -6.948], [-1.54, -3.281, -6.929], [-4.616, -7.612, -6.93], [-4.614, -3.284, -6.921], [-6.161, -4.352, -6.925], [-3.079, -8.7, -6.925], [-3.077, 0.008, -6.909], [-6.16, -0.008, -6.909], [-4.61, -2.182, -5.379], [-6.162, -5.442, -5.39], [-4.623, 2.177, -5.385], [-6.152, -1.096, -5.386], [-1.541, -2.178, -5.383], [-3.077, -5.448, -5.402], [-4.62, -6.529, -5.384], [-3.078, -1.087, -5.384], [-7.695, -2.18, -5.398], [-6.16, 3.269, -5.392], [-3.079, 0.0, -3.848], [-4.618, -3.265, -3.848], [-6.157, -4.354, -3.848], [-4.618, 1.088, -3.848], [0.0, 0.0, -3.848], [-1.539, -3.265, -3.848], [-3.079, -4.354, -3.848], [-1.539, 1.088, -3.848], [-6.157, 0.0, -3.848], [-7.696, -3.265, -3.848], [-4.618, -6.531, -2.309], [-3.079, -1.088, -2.309], [-4.618, -2.177, -2.309], [-6.157, -5.442, -2.309], [-7.696, -2.177, -2.309], [-6.157, 3.265, -2.309], [-1.539, -2.177, -2.309], [-3.079, -5.442, -2.309], [-4.618, 2.177, -2.309], [-6.157, -1.088, -2.309], [-3.079, -4.354, -0.77], [-1.539, 1.088, -0.77], [-3.079, 0.0, -0.77], [-4.618, -3.265, -0.77], [-6.157, 0.0, -0.77], [-7.696, -3.265, -0.77], [0.0, 0.0, -0.77], [-1.539, -3.265, -0.77], [-6.157, -4.354, -0.77], [-4.618, 1.088, -0.77], [-1.539, -2.177, 0.77], [-3.079, -5.442, 0.77], [-4.618, -6.531, 0.77], [-3.079, -1.088, 0.77], [-4.618, 2.177, 0.77], [-6.157, -1.088, 0.77], [-7.696, -2.177, 0.77], [-6.157, 3.265, 0.77], [-4.618, -2.177, 0.77], [-6.157, -5.442, 0.77], [0.0, 0.0, 2.309], [-1.539, -3.265, 2.309], [-3.079, -4.354, 2.309], [-1.539, 1.088, 2.309], [-6.157, -4.354, 2.309], [-4.618, 1.088, 2.309], [-6.157, 0.0, 2.309], [-7.696, -3.265, 2.309], [-3.079, 0.0, 2.309], [-4.618, -3.265, 2.309], [-7.696, -2.177, 3.848], [-6.157, 3.265, 3.848], [-1.539, -2.177, 3.848], [-3.079, -5.442, 3.848], [-4.618, -2.177, 3.848], [-6.157, -5.442, 3.848], [-4.618, 2.177, 3.848], [-6.157, -1.088, 3.848], [-4.618, -6.531, 3.848], [-3.079, -1.088, 3.848], [-6.164, -0.007, 5.393], [-7.713, -3.239, 5.393], [0.009, -0.0, 5.387], [-1.543, -3.279, 5.37], [-3.067, 0.001, 5.38], [-4.631, -3.254, 5.408], [-6.177, -4.336, 5.409], [-4.61, 1.079, 5.392], [-3.088, -4.344, 5.398], [-1.53, 1.096, 5.376], [-4.595, -6.478, 6.886], [-6.162, 3.207, 6.892], [-3.076, -1.115, 6.889], [-1.54, -2.229, 6.908], [-4.593, 2.162, 6.93], [-6.182, -1.065, 6.931], [-4.65, -2.153, 6.96], [-6.144, -5.43, 6.961], [-3.092, -5.353, 6.969], [-7.733, -2.169, 7.002], [-4.573, -7.614, 8.342], [-7.724, -3.326, 8.418], [-9.208, -4.374, 8.423], [-2.929, -0.073, 8.438], [-4.577, 1.003, 8.501], [-6.197, -4.25, 8.512], [-6.157, -0.086, 8.553], [-1.542, -3.262, 8.596], [-3.161, -4.271, 8.593], [-4.686, -3.111, 8.611], [-1.49, -1.664, 9.638], [-3.342, -5.459, 9.744], [-4.548, -6.573, 9.814], [-4.519, 2.153, 9.894], [-6.092, -5.487, 9.973], [-5.331, -1.818, 9.997], [-4.39, -0.931, 11.087], [-4.761, -7.487, 11.153], [-6.316, -2.449, 11.243], [-1.519, -1.592, 11.301], [-5.02, 1.924, 11.377], [-5.894, -5.08, 11.38], [-3.652, -3.352, 11.446], [-8.528, -4.157, 11.442], [-7.102, 0.144, 11.462], [-3.155, -1.796, 12.348], [-0.898, -0.055, 12.363], [-5.239, -3.56, 12.393], [-8.055, -2.657, 12.394], [-5.914, -0.923, 12.414], [-6.566, 1.61, 12.436], [-2.537, -4.494, 12.446], [-7.455, -5.333, 12.462], [-4.647, -6.172, 12.496], [-3.465, -7.282, 13.357], [-4.718, -2.065, 13.354], [-6.868, -3.832, 13.374], [-2.012, -2.922, 13.382], [-2.528, -0.308, 13.297], [-7.497, -1.218, 13.398], [-6.004, 3.138, 13.388], [-4.157, -4.697, 13.422], [-5.454, 0.532, 13.397], [-6.294, -6.463, 13.396], [-2.561, -0.342, 15.275], [-5.987, 3.141, 15.371], [-6.298, -6.441, 15.336], [-2.001, -2.95, 15.371], [-5.434, 0.519, 15.346], [-4.158, -4.696, 15.399], [-7.514, -1.222, 15.382], [-4.721, -2.073, 15.354], [-3.498, -7.306, 15.362], [-6.893, -3.832, 15.368], [-2.607, -0.346, 17.344], [-5.988, 3.127, 17.375], [-3.224, 2.255, 17.374], [-1.992, -2.967, 17.375], [-5.37, 0.521, 17.374], [-4.148, -4.706, 17.395], [-7.529, -1.225, 17.382], [-4.752, -2.09, 17.367], [-3.529, -7.32, 17.367], [-6.912, -3.838, 17.376], [-2.069, 1.13, 18.348], [-8.527, -4.093, 18.354], [-5.76, -4.967, 18.366], [-1.451, -1.475, 18.347], [-4.833, 2.002, 18.359], [-3.602, -3.217, 18.364], [-6.982, 0.263, 18.357], [-4.212, -0.605, 18.348], [-2.988, -5.835, 18.36], [-6.367, -2.35, 18.357], [-4.602, -6.092, 19.349], [-7.981, -2.606, 19.337], [-5.213, -3.475, 19.357], [-0.903, 0.005, 19.337], [-7.373, -5.216, 19.353], [-3.054, -1.728, 19.35], [-6.45, 1.751, 19.34], [-3.672, 0.876, 19.343], [-2.445, -4.347, 19.343], [-5.824, -0.862, 19.342], [-3.059, -1.76, 21.362], [-6.441, 1.708, 21.342], [-3.661, 0.873, 21.339], [-2.462, -4.361, 21.334], [-5.814, -0.883, 21.345], [-4.632, -6.094, 21.351], [-8.007, -2.608, 21.324], [-5.221, -3.474, 21.367], [-0.906, -0.016, 21.332], [-7.39, -5.216, 21.352]]}}], "notes_on_the_results": {"notes": ["at electron barriers under 0.02 eV the Fermi level is inside r²SCAN's own conduction band, whose electrons may hold the barrier up", "a negative interface energy may mean that the two crystals gain by reacting, or may come from where a free chemical potential was put in its range. The barrier is that of the arrangements found, and another search could give a different one", "the search could add or remove atoms at the chemical potentials given, as if from a reservoir, and the interface energy includes what that gained; had the two crystals been their only source, with pure elements left over, the same cells would give 1.65 J/m², or less if those elements reacted in turn"]}, "run_times": ["structure search with the learned potential PET-MAD, 2 runs (250 to 264 atoms): 946 to 1,096 s each on 16 vCPUs (AMD EPYC, Intel Xeon).", "r²SCAN relaxation in our DFT code, 2 runs (250 to 264 atoms): 835 to 2,304 s each on 16 vCPUs (AMD EPYC, Intel Xeon).", "r²SCAN single point in our DFT code (264 atoms): 3,201 s on 16 vCPUs (AMD EPYC).", "r²SCAN single point in our DFT code (250 atoms): 437 s on 16 vCPUs (AMD EPYC)."]}